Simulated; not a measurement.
{"material": "amorphous SiO₂/largely crystalline HfO₂ with an oxide layer of Cs", "family": "dipole layers between amorphous silica and largely crystalline hafnia", "design": {"dopant": "Cs", "codopant": null, "share": 50}, "added_cations_1e14_per_cm2": {"Cs": 7.26}, "method": "Learned potentials made this structure. NEP89 quenched the two films, and PET-MAD relaxed them, and then, with every mass set to 25 u, melted the middle of the stack at 5000 K, held it at 3200 K for 4.5 ps, cooled it to 1400 K in 9 ps and then to 100 K, and relaxed it. r²SCAN at 500 eV (PAW, Γ point, dipole correction) then relaxed it for up to 12 steps, towards 0.12 eV/Å. Atoms tagged 0 stayed where the potentials put them, and those tagged 2 moved as one body. The undoped stacks' and crystalline oxides' values were calculated beforehand in the DFT code, with the same PAW files. A threshold shift is the vacuum step of a blank, which is the same stack with a layer of HfO₂, less this stack's.", "check_against_measurements": "This method missed its check: for six elements, differences between mean shifts were 0.32 V off, where 0.25 was allowed and predicting no change gives 0.44. That supports a large change's direction, and not its size. The other quantities are unchecked. No measured shift was compared for Cs.", "limits": "There is no silicon channel, gate metal or fixed charge, and the layer was put at the interface by hand. The potentials have no explicit long-range electrostatics. PET-MAD's energies favour large dipoles more than r²SCAN's do, so it probably exaggerates differences between layers. The slab's free faces can set its gap. The melt's height is fixed by an assumed volume for each oxide, which the added thickness mostly repeats.", "note": "This is one small glass. Its step scatters from glass to glass by 0.6 to 1.2 V, depending on the layer, so only the mean of many is a prediction. A state's shares are as the DFT code divides it among the atoms, and another division would give other shares.", "zero_of_the_shifts": "The blank only adds HfO₂ to HfO₂, which should shift nothing, yet its vacuum step lies 0.26 ± 0.05 V from that of the stack with no layer, for an unknown cause. So the zero of these shifts is unsure by about that much, and those from the blank were mostly more negative than the measured ones.", "threshold_shift_of_all_cells_V": {"mean": -2.41, "standard_error": 0.131, "cells": 118, "mean_from_the_stack_with_no_layer": -2.133}, "r2SCAN": {"vacuum_step_hafnia_less_silica_eV": -0.075, "slab_gap_eV": 3.627, "highest_filled_state_shares": {"Si": 0.0, "O": 0.92, "Hf": 0.06, "Cs": 0.02}, "lowest_empty_state_shares": {"Si": 0.03, "O": 0.43, "Hf": 0.09, "Cs": 0.45}, "threshold_shift_V": -1.343, "largest_force_left_eV_per_angstrom": 0.052, "dopants": {"Cs": {"effective_coordination_number": 5.42, "oxygen_bond_angstrom": 3.072, "share_of_its_oxygens_on_Si": 0.65, "share_of_its_oxygens_on_Hf": 0.42}}, "Si_O_Si_bridges": 45, "oxygens_on_one_Si": 7, "O_O_bonds": 0}, "structure_from_the_learned_potentials": {"cell_angstrom": [10.5, 10.5, 30.0], "elements": "Si O O Si Si Si Si O O Si Si O Si O O O O O O Si O O Si O O O O Si O Si O Si O O O O O O Si O O O Si O Si O Si Si O Si O Si Si O O Si O O O O O O O Si O Si O O O O O O O O O Hf Hf Hf O O O Hf O Hf O Hf O Hf Hf Hf O O O Hf O O Hf Hf O O Hf Hf O O O Hf O O Hf O O Hf O O O O O Hf Hf O O Hf O O Hf O O Hf Hf O O O O O O O O O O O Hf O O O O Cs Cs Cs Cs Cs Cs O O Cs Cs O", "tags": "000110000011010101110110011001011111011101001111100011011110010010101010121212222212222122112112112121211122111211212122112212222111211211211122111111111111", "positions_angstrom": [[0.76, 0.581, 5.706], [4.452, 4.374, 7.872], [8.65, 3.185, 6.595], [3.935, 3.562, 11.906], [9.855, 5.035, 10.262], [4.683, 7.5, 6.406], [5.706, 1.906, 5.799], [0.191, 9.733, 6.413], [2.17, 0.05, 5.054], [8.631, 1.666, 6.006], [6.121, 6.92, 10.364], [4.525, 7.007, 10.106], [9.533, 9.768, 7.555], [5.974, 5.408, 17.501], [4.379, 6.017, 5.793], [0.609, 4.415, 11.154], [1.183, 1.844, 6.631], [1.615, 0.468, 10.782], [8.581, 5.053, 11.211], [8.073, 1.28, 12.098], [5.341, 3.475, 5.534], [5.693, 10.127, 9.152], [7.238, 4.445, 12.13], [3.704, 10.429, 7.309], [3.813, 7.754, 7.761], [4.242, 10.117, 11.329], [10.312, 6.619, 10.009], [9.352, 4.511, 7.199], [2.787, 3.875, 5.895], [1.283, 5.141, 12.498], [4.206, 8.718, 5.415], [5.15, 6.841, 17.468], [10.239, 10.031, 9.006], [7.504, 4.887, 13.647], [7.687, 2.834, 11.808], [8.318, 0.954, 13.634], [7.197, 1.58, 5.256], [6.361, 8.392, 11.099], [3.234, 4.323, 8.948], [6.31, 5.729, 11.4], [8.646, 0.603, 7.248], [3.876, 3.965, 10.35], [1.56, 3.396, 6.843], [2.054, 3.38, 8.388], [3.257, 7.198, 9.144], [2.799, 4.475, 12.68], [0.899, 7.563, 10.754], [3.202, 0.834, 10.889], [2.112, 8.125, 9.818], [7.62, 7.162, 7.554], [9.89, 1.242, 5.013], [4.726, 0.668, 8.339], [5.797, 9.898, 10.769], [3.338, 2.012, 12.002], [8.622, 8.436, 7.551], [0.089, 10.374, 10.55], [7.066, 6.84, 9.053], [3.789, 1.359, 9.466], [5.378, 3.723, 12.539], [9.582, 4.357, 8.795], [0.354, 4.46, 6.564], [0.141, 8.907, 11.308], [4.675, 0.869, 5.079], [4.265, 4.461, 6.248], [9.478, 0.831, 11.24], [3.661, 10.243, 5.684], [2.523, 5.778, 8.985], [8.454, 5.859, 6.97], [1.509, 6.736, 12.021], [5.608, 1.663, 7.416], [6.837, 0.394, 11.449], [6.298, 7.531, 6.667], [4.884, 5.124, 21.198], [6.574, 1.578, 24.985], [7.646, 8.656, 21.026], [5.136, 1.576, 23.459], [6.108, 1.578, 19.775], [10.392, 5.072, 23.455], [6.249, 10.325, 23.172], [9.019, 5.071, 24.923], [3.723, 6.832, 22.98], [10.386, 1.576, 23.456], [10.118, 5.072, 21.36], [5.134, 8.578, 23.465], [3.721, 10.33, 22.977], [7.722, 10.325, 24.557], [8.981, 3.316, 22.972], [3.481, 6.83, 20.829], [7.724, 6.824, 24.557], [7.725, 3.321, 24.555], [1.004, 1.529, 17.342], [7.321, 3.215, 19.204], [3.763, 8.582, 24.937], [0.863, 5.107, 19.806], [7.163, 6.807, 19.474], [8.975, 6.826, 22.972], [3.43, 10.32, 20.824], [8.769, 10.38, 20.827], [1.322, 8.577, 24.984], [7.567, 1.576, 21.162], [2.472, 6.826, 24.562], [8.771, 3.265, 20.816], [6.258, 3.325, 23.164], [4.817, 10.413, 19.334], [2.077, 3.536, 19.234], [3.44, 3.333, 20.809], [1.008, 3.324, 23.164], [6.58, 5.072, 24.985], [0.904, 1.613, 19.23], [10.008, 6.812, 19.344], [7.319, 10.436, 19.218], [2.474, 3.324, 24.558], [4.817, 3.228, 19.317], [2.344, 5.108, 21.198], [1.001, 6.826, 23.171], [2.339, 8.537, 21.202], [0.999, 10.327, 23.171], [8.64, 6.814, 20.862], [2.47, 10.327, 24.561], [9.015, 8.576, 24.927], [6.025, 8.24, 17.512], [6.184, 8.673, 19.558], [3.765, 1.577, 24.933], [3.73, 3.323, 22.976], [6.18, 4.949, 19.553], [6.25, 6.827, 23.173], [1.328, 5.074, 24.984], [10.386, 8.577, 23.457], [5.141, 5.074, 23.46], [10.086, 3.445, 19.282], [7.642, 4.975, 21.034], [1.99, 6.825, 19.315], [8.971, 10.327, 22.97], [4.883, 8.528, 21.214], [4.854, 1.579, 21.356], [6.575, 8.575, 24.987], [2.384, 1.583, 20.816], [10.119, 8.576, 21.358], [1.322, 1.58, 24.986], [10.072, 10.209, 19.286], [0.86, 8.542, 19.802], [10.109, 1.573, 21.226], [3.768, 5.075, 24.929], [9.015, 1.571, 24.93], [0.522, 5.042, 13.867], [0.561, 2.067, 13.746], [8.672, 7.509, 13.066], [8.836, 10.472, 16.684], [3.264, 9.73, 16.791], [6.382, 2.75, 14.984], [2.956, 4.131, 16.554], [4.644, 6.863, 19.112], [2.063, 10.119, 19.27], [8.88, 5.259, 16.383], [4.411, 6.903, 13.515], [4.009, 6.868, 16.374]]}, "structure_after_r2SCAN": {"cell_angstrom": [10.5, 10.5, 30.0], "elements": "Si O O Si Si Si Si O O Si Si O Si O O O O O O Si O O Si O O O O Si O Si O Si O O O O O O Si O O O Si O Si O Si Si O Si O Si Si O O Si O O O O O O O Si O Si O O O O O O O O O Hf Hf Hf O O O Hf O Hf O Hf O Hf Hf Hf O O O Hf O O Hf Hf O O Hf Hf O O O Hf O O Hf O O Hf O O O O O Hf Hf O O Hf O O Hf O O Hf Hf O O O O O O O O O O O Hf O O O O Cs Cs Cs Cs Cs Cs O O Cs Cs O", "tags": "000110000011010101110110011001011111011101001111100011011110010010101010121212222212222122112112112121211122111211212122112212222111211211211122111111111111", "positions_angstrom": [[0.76, 0.581, 5.706], [4.452, 4.374, 7.872], [8.65, 3.185, 6.595], [3.946, 3.554, 11.891], [9.866, 5.051, 10.246], [4.683, 7.5, 6.406], [5.706, 1.906, 5.799], [0.191, 9.733, 6.413], [2.17, 0.05, 5.054], [8.631, 1.666, 6.006], [6.132, 6.904, 10.347], [4.535, 6.974, 10.078], [9.533, 9.768, 7.555], [5.923, 5.476, 16.883], [4.379, 6.017, 5.793], [0.638, 4.424, 11.099], [1.183, 1.844, 6.631], [1.617, 0.463, 10.765], [8.603, 5.068, 11.198], [8.052, 1.318, 12.007], [5.341, 3.475, 5.534], [5.677, 10.102, 9.126], [7.234, 4.404, 12.079], [3.704, 10.429, 7.309], [3.813, 7.754, 7.761], [4.239, 10.105, 11.317], [10.315, 6.635, 9.975], [9.352, 4.511, 7.199], [2.787, 3.875, 5.895], [1.297, 5.136, 12.449], [4.206, 8.718, 5.415], [5.15, 6.933, 16.901], [10.25, 10.019, 8.995], [7.55, 4.788, 13.592], [7.654, 2.84, 11.607], [8.268, 1.053, 13.55], [7.197, 1.58, 5.256], [6.355, 8.38, 11.07], [3.232, 4.322, 8.946], [6.322, 5.702, 11.364], [8.646, 0.603, 7.248], [3.884, 3.957, 10.334], [1.56, 3.396, 6.843], [2.054, 3.38, 8.388], [3.256, 7.191, 9.139], [2.815, 4.485, 12.644], [0.893, 7.575, 10.736], [3.2, 0.829, 10.881], [2.121, 8.13, 9.81], [7.62, 7.162, 7.554], [9.89, 1.242, 5.013], [4.726, 0.668, 8.339], [5.792, 9.885, 10.743], [3.34, 2.006, 11.992], [8.622, 8.436, 7.551], [0.088, 10.375, 10.539], [7.076, 6.826, 9.042], [3.796, 1.36, 9.464], [5.392, 3.691, 12.509], [9.582, 4.357, 8.795], [0.354, 4.46, 6.564], [0.14, 8.913, 11.303], [4.675, 0.869, 5.079], [4.265, 4.461, 6.248], [9.469, 0.837, 11.19], [3.661, 10.243, 5.684], [2.519, 5.776, 8.969], [8.454, 5.859, 6.97], [1.509, 6.735, 11.987], [5.608, 1.663, 7.416], [6.828, 0.394, 11.392], [6.298, 7.531, 6.667], [4.945, 5.168, 20.564], [6.632, 1.618, 24.349], [7.71, 8.692, 20.394], [5.194, 1.617, 22.823], [6.196, 1.622, 19.159], [10.45, 5.112, 22.819], [6.306, 10.366, 22.536], [9.077, 5.111, 24.287], [3.78, 6.872, 22.344], [10.444, 1.617, 22.82], [10.171, 5.112, 20.721], [5.192, 8.618, 22.829], [3.778, 10.37, 22.34], [7.78, 10.366, 23.921], [9.039, 3.357, 22.336], [3.54, 6.873, 20.23], [7.782, 6.865, 23.921], [7.783, 3.362, 23.919], [1.065, 1.565, 16.725], [7.398, 3.271, 18.553], [3.821, 8.622, 24.301], [0.959, 5.141, 19.205], [7.275, 6.845, 18.804], [9.032, 6.867, 22.336], [3.514, 10.354, 20.182], [8.844, 10.418, 20.196], [1.38, 8.617, 24.348], [7.637, 1.626, 20.537], [2.53, 6.867, 23.925], [8.837, 3.317, 20.18], [6.315, 3.365, 22.528], [4.912, 10.46, 18.698], [2.155, 3.568, 18.62], [3.512, 3.36, 20.18], [1.066, 3.365, 22.528], [6.638, 5.113, 24.349], [0.973, 1.636, 18.622], [10.102, 6.848, 18.706], [7.411, 10.479, 18.591], [2.531, 3.365, 23.922], [4.898, 3.265, 18.695], [2.41, 5.133, 20.598], [1.059, 6.867, 22.535], [2.4, 8.588, 20.582], [1.057, 10.368, 22.534], [8.724, 6.858, 20.218], [2.527, 10.368, 23.925], [9.073, 8.617, 24.291], [6.082, 8.294, 16.876], [6.256, 8.711, 18.95], [3.822, 1.617, 24.297], [3.788, 3.363, 22.34], [6.233, 5.005, 18.937], [6.307, 6.868, 22.537], [1.386, 5.114, 24.348], [10.444, 8.618, 22.821], [5.198, 5.114, 22.824], [10.162, 3.49, 18.651], [7.696, 5.023, 20.397], [2.085, 6.846, 18.715], [9.029, 10.368, 22.334], [4.95, 8.587, 20.595], [4.916, 1.616, 20.717], [6.633, 8.616, 24.351], [2.451, 1.607, 20.177], [10.184, 8.612, 20.709], [1.38, 1.62, 24.35], [10.171, 10.256, 18.672], [0.959, 8.578, 19.17], [10.175, 1.621, 20.574], [3.826, 5.116, 24.293], [9.072, 1.612, 24.294], [0.521, 5.045, 13.807], [0.512, 2.055, 13.838], [8.701, 7.347, 13.158], [8.872, 10.15, 16.121], [3.472, 10.045, 16.122], [6.334, 2.792, 15.092], [2.856, 4.33, 15.942], [4.748, 6.962, 18.552], [2.172, 10.14, 18.606], [8.993, 5.119, 16.219], [4.351, 7.121, 13.257], [3.906, 7.036, 15.93]]}, "run_times": ["melt and quench of 2 cells with the learned potential PET-MAD, 64 runs (156 atoms): 2,062 to 5,764 s each on 4 vCPUs (AMD EPYC, Intel Xeon).", "r²SCAN relaxation, 125 runs (156 atoms): 145 to 1,074 s each on 16 vCPUs (AMD EPYC, Intel Xeon).", "HSE06 single point, 4 runs (156 atoms): 440 to 993 s each on 16 vCPUs (AMD EPYC, Intel Xeon)."]}